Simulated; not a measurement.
{"formula": "TiAu", "space_group": "P4/mmm", "property": "surface energy and work function", "of": {"face": "(1 0 0)", "terminations": ["Ti, with Au at 1.46 Å beneath it as cut", "Au, with Ti at 1.47 Å beneath it as cut"]}, "method": {"name": "r²SCAN on a slab", "program": "dft", "known_error": "In our r²SCAN tests on four faces of Fe and Ni, work functions were 0.25 to 1.0 eV too low, and Fe's mean surface energy matched measurement; other magnets' are untested."}, "notes": ["The slab was started in the crystal's magnetic order, and no other was tried at the face.", "The surface stress is rough: in our test on one face of a metal, it went from 0.8 to 1.9 N/m with the mesh and the thickness.", "The moments are sizes, for each element's outermost atoms, however deep those lie. Each is within a sphere whose radius is about 0.4 of its atom's shortest bond, so a change in that bond at the face changes the value by that alone.", "The cut breaks 34.7 Ti–Au (2.86 Å), 8.7 Au–Au (2.93 Å) and 8.7 Ti–Ti (2.93 Å) bonds per nm², for the two new faces together.", "The slab's two sides differ, so its energy and stress are their means, and any pair of numbers is in the order of the terminations.", "The slab is bare and stoichiometric. A learned potential (PET-OMat) chose its cut and starting positions, from which r²SCAN relaxed it, with its middle held. A reconstruction may have been missed, and no other thickness was tried.", "The values leave out spin–orbit coupling.", "The remaining notes are on the crystal's structure and ground state.", "r²SCAN can give a metal moments that are too large, or that the real one lacks, and can choose the wrong order."], "caution": "The crystal's structure or ground state is in some doubt; see the notes after the results.", "values": {"mean_surface_energy_J_per_m2": 1.82, "work_function_eV": [3.48, 4.98], "mean_tensile_surface_stress_averaged_over_directions_N_per_m": 1.5, "outer_atoms_move_out_from_slab_middle_A": [{"Ti": -0.22}, {"Au": 0.02}], "moment_within_spheres_of_topmost_atoms_μB": [{"Ti": 1.26}, {"Ti": 0.89}], "their_moment_within_spheres_in_the_crystal_μB": [{"Ti": 0.8}, {"Ti": 0.8}]}, "structure": {"cell": {"a": 2.93, "c": 3.938}, "sites": [["Ti", "1a", 0, 0, 0], ["Au", "1d", 0.5, 0.5, 0.5]], "relaxed_in": "r²SCAN", "starting_structure": "a calculated one from the Materials Project", "slab": {"atoms": 16, "thickness_A": 11.7, "surface_cell": {"a": 2.93, "b": 7.88, "gamma": 90.0}}}, "ground_state": {"method": "r²SCAN", "program": "dft", "energy_above_hull_meV_per_atom": 47, "magnetic_order": "antiferromagnetic"}, "notes_on_the_results": {"notes": ["Another cut of this face gives 1.76 J/m².", "The remaining notes are on the crystal's structure and ground state.", "The crystal's relaxation began in space group Pm-3m with 2 atoms in the primitive cell, and didn't keep that symmetry.", "The crystal lies 47 meV per atom above another structure of this formula, one from the Materials Project in space group Pmma.", "Against the structure on which the magnetic orders were first compared, the lowest one's relaxation strains the crystal by up to 19.0%."]}, "run_times": {"this_property": ["The learned potential PET-OMat, first guess at the structure, which DFT may not use (4 atoms): 7 s on 4 vCPUs (Intel Xeon).", "The learned potential PET-OMat, screening and relaxations of candidate slabs, 3 runs (at most 96 atoms): from 20 s (1 face) to 91 s (12 faces) on 16 vCPUs (AMD EPYC), summing to 2.5 min.", "r²SCAN relaxation in a fixed cell, 5 runs (spin-polarised, cell with vacuum): from 16 s (8 atoms, 169 k-points, 4 steps) to 51 s (20 atoms, 52 k-points, 4 steps) on 16 vCPUs (AMD EPYC), summing to 3.3 min.", "r²SCAN single point, 5 runs (spin-polarised): from 22 s (8 atoms, 1,710 k-points) to 65 s (20 atoms, 114 k-points, cell with vacuum) on 16 vCPUs (AMD EPYC), summing to 4.1 min.", "r²SCAN single point, 4 runs (spin-polarised): from 12 s (4 atoms, 3,249 k-points) to 35 s (4 atoms, 3,192 k-points) on 4 vCPUs (AMD EPYC), summing to 90 s.", "Together these used 2.7 vCPU-hours.", "These runs were for 5 cuts of its faces together."]}}